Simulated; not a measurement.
{"formula": "C12H10Na2O6P2", "space_group": "C2/c", "property": "relaxed structure and formation energy", "method": {"name": "r²SCAN+rVV10", "program": "dft", "known_error": "On molecular and organic crystals with hydrogen in our tests, none with a Hubbard U, it put 14 formation energies 0.1 eV per atom below their measured enthalpies, and made volumes 5% too small, on average. Its competing phases and elements may have used any of our builds. Put on one zero, their energies agreed within 0.13 meV per atom in nine of ten, but about one magnetic run in fifty ended in another state."}, "notes": ["The hull is built from a list of measured and predicted phases of these elements, in the same method. Most of those were relaxed by a learned potential and then loosely by DFT, which in a few left the potential's cell as it was.", "The formation energy leaves out zero-point energy, which matters with so much hydrogen.", "An organic compound can lie far above the hull and still keep, since its bonds change only over high barriers.", "The groups are judged by their atoms' distances, and leave out bonds to metals.", "A label such as Na1 counts that element's sites, in the structure's order.", "The formation energy is relative to bcc Na, H₂ molecules, graphite, black P (measured enthalpies usually start from red P or else from white P, which lies higher) and O₂ molecules.", "Our list of phases has no other structure of this formula, so none was compared.", "The gap in r²SCAN+rVV10 is typically 20 to 30% too narrow, by our tests."], "structure": {"cell": {"a": 27.742, "b": 7.393, "c": 6.343, "beta": 99.51}, "sites": [["Na", "4e", 0, 0.0437, 0.25], ["Na", "4e", 0, 0.6062, 0.25], ["H", "8f", 0.0753, 0.3514, 0.1648], ["H", "8f", 0.1076, 0.1245, 0.9161], ["H", "8f", 0.1725, 0.3985, 0.4357], ["H", "8f", 0.1861, 0.1121, 0.1472], ["H", "8f", 0.2517, 0.3852, 0.6645], ["C", "8f", 0.1339, 0.2648, 0.6602], ["C", "8f", 0.1391, 0.1828, 0.8608], ["C", "8f", 0.1754, 0.3358, 0.5921], ["C", "8f", 0.1842, 0.1762, 0.9924], ["C", "8f", 0.2206, 0.3282, 0.7235], ["C", "8f", 0.226, 0.251, 0.9286], ["P", "8f", 0.0746, 0.2941, 0.5032], ["O", "8f", 0.0386, 0.1659, 0.5781], ["O", "8f", 0.0593, 0.4914, 0.5094], ["O", "8f", 0.0786, 0.2431, 0.2643]], "relaxed_in": "r²SCAN+rVV10", "before_relaxation": {"source": "a measured one from the Crystallography Open Database", "space_group": "C2/c", "cell": {"a": 28.28, "b": 7.547, "c": 6.39, "beta": 101.26}, "sites": [["Na", "4e", 0, 0.038, 0.25], ["Na", "4e", 0, 0.6062, 0.25], ["H", "8f", 0.0724, 0.329, 0.181], ["H", "8f", 0.1143, 0.129, 0.905], ["H", "8f", 0.1679, 0.404, 0.461], ["H", "8f", 0.1885, 0.125, 0.123], ["H", "8f", 0.2441, 0.39, 0.679], ["C", "8f", 0.1329, 0.2663, 0.6647], ["C", "8f", 0.1402, 0.1804, 0.8597], ["C", "8f", 0.1727, 0.3414, 0.5996], ["C", "8f", 0.1857, 0.173, 0.9906], ["C", "8f", 0.2182, 0.3338, 0.7302], ["C", "8f", 0.2255, 0.2512, 0.9285], ["P", "8f", 0.0734, 0.2949, 0.5084], ["O", "8f", 0.0389, 0.1678, 0.5808], ["O", "8f", 0.0585, 0.4867, 0.5167], ["O", "8f", 0.076, 0.2464, 0.2704]]}}, "values": {"formation_energy_eV_per_atom": -0.738, "energy_above_hull_meV_per_atom": 125, "cohesive_energy_eV_per_atom": 5.19, "band_gap_eV": 3.34, "gap_is_direct": false, "least_direct_gap_eV": 3.36, "density_g_per_cm3": 1.85, "volume_Å3_per_atom": 10.02, "magnetic_order": "none", "covalent_groups_of_non_metals_per_formula_unit": {"C12H10O6P2": 1}, "dimensions_of_bonding": 3, "is_polar": false, "nearest_neighbours_Å": {"H–O": 1.01, "H–C": 1.08, "C–C": 1.39, "P–O": 1.51, "Na–O": 2.26}, "neighbours": {"Na1 and Na2": "6 O at 2.26 to 2.62 Å", "H1": "1 O at 1.01 Å, facing 1 O at 1.54 Å (O–H···O 169°)", "H2, H3, H4 and H5": "1 C at 1.08 to 1.09 Å", "C1": "2 C at 1.40 Å (119° apart) and 1 P at 1.79 Å", "C2, C3, C4 and C5": "1 H at 1.08 to 1.09 Å and 2 C at 1.39 to 1.41 Å (C–C–C 121°)", "C6": "3 C (1 at 1.40, 1 at 1.41 and 1 at 1.48 Å)", "P": "3 O (1 at 1.51, 1 at 1.52 and 1 at 1.58 Å) and 1 C at 1.79 Å", "O1": "1 P at 1.51 Å and 3 Na (1 at 2.26 and 2 at 2.36 Å)", "O2": "1 P at 1.52 Å and 2 Na at 2.29 and 2.53 Å", "O3": "1 H at 1.01 Å, 1 P at 1.58 Å and 1 Na at 2.62 Å"}, "shortest_distances_of_other_pairs_Å": {"Na–Na": 3.23}, "lowest_mixture_of_other_formulas": [{"formula": "CH4", "space_group": "I-43m", "share_of_atoms": 0.391, "formation_energy_eV_per_atom": -0.258, "structure_is_from": "the Materials Project"}, {"formula": "NaPO3", "space_group": "P-1", "share_of_atoms": 0.312, "formation_energy_eV_per_atom": -2.44, "structure_is_from": "the Materials Project"}, {"formula": "C", "share_of_atoms": 0.297}], "energy_above_that_mixture_meV_per_atom": 125}, "measured": ["Measured at 110 K: a = 28.280 Å, b = 7.547 Å, c = 6.390 Å and β = 101.26° (Kinnibrugh et al., Journal of Solid State Chemistry, 2012; COD 1563026). The relaxed volume is 4.1% smaller. In the measured cell, the relaxed fractional coordinates put every atom but H within 0.11 Å of its measured place, and every H within 0.26 Å. A measured place of H is often rough, above all where it was found with X-rays, which hardly see H and put it too near the atom that it is bonded to.", "Measured: volume 10.45 Å³/atom (110 K, diffraction)."], "notes_on_the_results": {"notes": ["DFT reaches this structure both by itself and after a learned potential has taken the relaxation's first steps. No distortion of lower symmetry was looked for, except any that an order of spins or orbitals brings, so the crystal may be unstable against one.", "Through its 6 O, each Na shares edges with 3 Na and 2 P, and corners with 2 Na (Na–O–Na 120°) and 2 P. Through its 1 C and 3 O, P shares edges with 2 Na, and corners with 2 Na.", "No moments survive from a start with parallel spins.", "The band gap is indirect, from the zone-boundary point k = (1, 0, 0) to a point near k = (0.8, 0, −0.3). The least direct gap lies at a point near k = (0.58, 0, 0.3). Here k is in the reciprocal axes of the conventional cell."]}, "run_times": {"relaxation_and_ground_state": ["The learned potential PET-MAD, first guess at the structure, which DFT may not use (64 atoms): 28 s on 4 vCPUs (AMD EPYC).", "r²SCAN+rVV10 single point, 3 runs (64 atoms): from 9 s (15 k-points, spin-polarised) to 17 s (60 k-points) on 16 vCPUs (AMD EPYC), summing to 39 s.", "r²SCAN+rVV10 relaxation, 2 runs (64 atoms): 21 s (9 k-points, 11 steps) and 26 s (15 k-points, 10 steps) on 16 vCPUs (AMD EPYC).", "r²SCAN+rVV10 single point with band energies, 3 runs (64 atoms, 15 k-points): from 16 s (bands at 25 k-points) to 29 s (bands at 46 k-points) on 16 vCPUs (AMD EPYC), summing to 63 s.", "Together these used 42 vCPU-minutes."]}}